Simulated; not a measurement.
{"reaction": "Ti(MeCp)(OiPr)3 → Ti(MeCp)H(OiPr)2 + Me2CO", "what": "β-Hydride elimination from OiPr in triisopropoxo(methylcyclopentadienyl)titanium, in the gas", "ligands": {"MeCp": "methylcyclopentadienyl", "OiPr": "isopropoxo"}, "about": "Each species is calculated as one uncharged molecule in vacuum, in its lowest form found, whatever its form in a real solid, liquid or vapour. Molecules are chosen to fill series, and some have never been made.", "series": ["β-Hydride elimination from OiPr in M(MeCp)(OiPr)3, in the gas", "β-Hydride elimination from X in Ti(MeCp)X3, in the gas", "β-Hydride elimination from OiPr in Ti(OiPr)3Z, in the gas"], "method": {"program": "The DFT code, in Gaussian basis sets, with all electrons and scalar relativity (X2C).", "structures": "Shapes, conformers and spins were searched with the learned potential OrbMol-v2. The lowest few of each spin were then relaxed in PBE0-D3(BJ), which also gave the harmonic vibrations. That used x2c-TZVPPall on C and H, and the energies' basis on other atoms.", "energies": "Single points on those structures, each with a search for lower electronic states, in x2c-TZVPPall (quadruple zeta from K on) with added diffuse functions, and with no counterpoise correction. Open shells are unrestricted, and so is a singlet where that lowers it. Each species has the spin that is lowest in ωB97M-V, which is the main method. ωB97M(2) is a double hybrid.", "thermal_terms": "An ideal gas at 1 bar, of rigid rotors with PBE0-D3(BJ)'s unscaled harmonic vibrations. The entropy of modes under about 100 cm⁻¹ is damped by Grimme's formula. Only one conformer counts, so entropies and free energies of floppy molecules are rough. All the methods share these terms, and the spin–orbit shift.", "charges_and_bond_orders": "Intrinsic charges and spin populations come from the DFT code's own form of intrinsic atomic orbitals, and bond orders are Wiberg–Mayer indices in similar orbitals.", "spin_orbit_coupling": "Only degenerate radicals' first-order lowering is counted, from their PBE0 orbitals, or for a free atom from the DFT code's built-in PBE atom."}, "check_against_measurements": "This kind of step is unchecked, as the check had no such case. On 16 measured enthalpies of reductive elimination (of H2, CH4, SiH4 or a halogen, mostly from groups 13 and 14), ωB97M-V is off by a mean of 11 kJ/mol (3.7%), and passes the marks that were set beforehand.", "check_of_the_search": "Of 139 random reactions that were searched again, with 2.5 times the effort and other random starts, 0 of 263 species and 2 of 32 saddles came out over 4 kJ/mol lower. The largest fall in a barrier was 41 kJ/mol (13%). The reaction enthalpies moved by a mean of 0.1 kJ/mol (0.04%). That leaves out 1 whose repeat hadn't ended.", "products_less_reactants": {"enthalpy_at_298_K_kJ_per_mol": {"ωB97M-V": 176.4, "PBE0-D3(BJ)": 183.4, "r²SCAN-D4": 190.0, "ωB97M(2)": 184.7}, "agreement": "The 4 values agree on its sign. They span 14 kJ/mol, or 8% of ωB97M-V's.", "its_parts_kJ_per_mol": {"ωB97M-V electronic energy": 194.4, "spin–orbit shift": 0.0, "PBE0-D3(BJ) zero-point energy": -19.3, "heating to 298 K": 1.3}, "PBE0-D3(BJ)_entropy_at_298_K_J_per_mol_K": 186, "ωB97M-V_Gibbs_energy_at_1_bar_kJ_per_mol": {"298 K": 121, "500 K": 81, "700 K": 42}, "D3(BJ)_dispersion's_part_of_PBE0's_value_kJ_per_mol": 22.0}, "barrier": {"path": "One step, in the reactant's spin, in which a hydrogen moves from the ligand's β carbon to the centre, through a four-membered ring. No other mechanism was searched, and one may be faster.", "search": "It's the lowest found in 48 tries with the learned potential OrbMol-v2, refined in PBE0-D3(BJ). Only the potential's own saddle, which lies close by, was followed downhill to both sides.", "check_against_measurements": "This reaction counts as unchecked, as the check had too few cases like it. A check on 9 measured activation energies (of β-hydride elimination from alkyls of B, Al and Ga, and of the decay of SiH4, Si2H6 and GeH4) missed its marks, as only 5 gave a saddle in PBE0. With ωB97M-V added for such saddles, 9 of the same cases give one, and ωB97M-V is off by a mean of 10 kJ/mol (6.3%), and most on Si2H6, whose saddle lies under its products. Its changes between like molecules are 83% off, and too few are clear for a verdict.", "from_the_separate_reactants_to_the_saddle_without_tunnelling": {"enthalpy_at_298_K_kJ_per_mol": {"ωB97M-V": 201.3, "PBE0-D3(BJ)": 206.2, "r²SCAN-D4": 203.3, "ωB97M(2)": 207.3}, "agreement": "The 4 values agree on its sign. They span 6 kJ/mol, or 3% of ωB97M-V's.", "its_parts_kJ_per_mol": {"ωB97M-V electronic energy": 216.9, "spin–orbit shift": 0.0, "PBE0-D3(BJ) zero-point energy": -14.8, "heating to 298 K": -0.8}, "PBE0-D3(BJ)_entropy_at_298_K_J_per_mol_K": -12, "ωB97M-V_Gibbs_energy_at_1_bar_kJ_per_mol": {"298 K": 205, "500 K": 206, "700 K": 206}, "D3(BJ)_dispersion's_part_of_PBE0's_value_kJ_per_mol": -7.1}, "saddle_in_PBE0-D3(BJ)": {"imaginary_wavenumber_cm⁻¹": 211, "breaking": [{"bond": "C–H", "length_Å": 1.908, "order": 0.15}, {"bond": "Ti–O", "length_Å": 2.552, "order": 0.16}], "forming": [{"bond": "Ti–H", "length_Å": 1.743, "order": 0.59}], "moving_hydrogen's_intrinsic_charge_e": -0.27, "centre's_intrinsic_charge_e": 1.32, "atoms_Å": "Ti 0.000 0.000 0.000; C 2.214 0.547 0.702; C 2.035 1.192 -0.544; C 2.778 0.912 -1.801; C 0.980 2.107 -0.385; C 0.530 2.058 0.958; C 1.309 1.105 1.634; H 2.944 -0.221 0.904; H 2.100 0.922 -2.655; H 3.259 -0.066 -1.762; H 3.554 1.664 -1.968; H 0.548 2.705 -1.174; H -0.279 2.633 1.378; H 1.179 0.787 2.655; C -4.118 -0.236 0.452; C -2.841 -0.073 1.253; C -2.870 1.160 2.134; O -1.757 -0.017 0.373; H -4.981 -0.344 1.113; H -4.060 -1.120 -0.186; H -4.278 0.635 -0.188; H -2.703 -0.950 1.899; H -2.964 2.060 1.522; H -3.717 1.121 2.822; H -1.953 1.227 2.721; C -2.018 -0.005 -3.269; C -1.027 -0.884 -2.530; C -0.230 -1.777 -3.460; O -0.134 -0.059 -1.818; H -2.734 -0.611 -3.828; H -2.566 0.616 -2.560; H -1.491 0.646 -3.969; H -1.589 -1.519 -1.831; H 0.327 -1.171 -4.178; H -0.888 -2.452 -4.012; H 0.483 -2.373 -2.888; C -0.689 -3.259 0.909; C 0.287 -2.322 1.575; C 1.658 -2.883 1.841; O -0.108 -1.322 2.180; H -1.579 -2.721 0.591; H -0.981 -4.006 1.654; H -0.241 -3.779 0.063; H 0.828 -1.531 -0.075; H 1.556 -3.626 2.639; H 2.072 -3.381 0.966; H 2.328 -2.100 2.187"}}, "rates": {"method": "Transition-state theory for this one path, with no tunnelling or recrossing. It's capped where the step or its reverse would outrun the collisions of hard spheres 5 Å across. It's the forward rate alone, in the high-pressure limit, so a small molecule at a reactor's pressure can be far slower, and a surface far faster. The rates aren't checked against measurements, and an error of 10 kJ/mol changes one 8-fold at 300 °C. The methods share their entropies, whose error can be tenfold too, and isn't in the spread.", "200 °C": {"log10_of_the_rate_per_s": {"ωB97M-V": -9.7, "PBE0-D3(BJ)": -10.2, "r²SCAN-D4": -9.9, "ωB97M(2)": -10.4}, "spread_across_methods_in_powers_of_ten": 0.7, "in_ωB97M-V": {"set_by": "the saddle", "ΔH_kJ_per_mol": 201, "log10_of_the_prefactor_of_exp(−ΔH/RT)_per_s": 12.5}}, "300 °C": {"log10_of_the_rate_per_s": {"ωB97M-V": -5.7, "PBE0-D3(BJ)": -6.1, "r²SCAN-D4": -5.9, "ωB97M(2)": -6.2}, "spread_across_methods_in_powers_of_ten": 0.5, "in_ωB97M-V": {"set_by": "the saddle", "ΔH_kJ_per_mol": 201, "log10_of_the_prefactor_of_exp(−ΔH/RT)_per_s": 12.6}}, "400 °C": {"log10_of_the_rate_per_s": {"ωB97M-V": -2.9, "PBE0-D3(BJ)": -3.2, "r²SCAN-D4": -3.0, "ωB97M(2)": -3.3}, "spread_across_methods_in_powers_of_ten": 0.5, "in_ωB97M-V": {"set_by": "the saddle", "ΔH_kJ_per_mol": 201, "log10_of_the_prefactor_of_exp(−ΔH/RT)_per_s": 12.8}}}, "species": [{"species": "Ti(MeCp)(OiPr)3", "name": "triisopropoxo(methylcyclopentadienyl)titanium", "formula": "C15H28O3Ti", "spin": "singlet", "starts_relaxed": {"by the learned potential": 56, "by DFT, until clearly higher": 2}, "in_PBE0-D3(BJ)": {"bonds_to_the_centre": [{"ligand": "MeCp", "count": 1, "binds": "by 5 of its 5 possible donor atoms", "distances_Å": {"Ti–C": [2.37, 2.37, 2.377, 2.38, 2.415]}, "sum_of_those_bonds'_orders": 1.1, "ligand's_intrinsic_charge_e": -0.33}, {"ligand": "OiPr", "count": 2, "distances_Å": {"Ti–O": 1.802}, "bond_order": 0.98, "relaxed_force_constant_N_per_m": 323, "ligand's_intrinsic_charge_e": -0.35}, {"ligand": "OiPr", "count": 1, "distances_Å": {"Ti–O": 1.832}, "bond_order": 0.9, "relaxed_force_constant_N_per_m": 302, "ligand's_intrinsic_charge_e": -0.4}], "angles_degrees": {"MeCp–Ti–O": [111, 116], "O–Ti–O": [104, 105]}, "centre's_charge_e": {"intrinsic": 1.42, "Bader": 2.18}, "dipole_moment_D": 0.94, "highest_filled_level_eV": -6.68, "orbital_gap_eV": 6.08, "zero_point_energy_kJ_per_mol": 1068.1, "entropy_at_298_K_J_per_mol_K": 693, "strongest_harmonic_infrared_bands_[cm⁻¹,km/mol]": [[1012, 183], [1043, 266], [1175, 283], [1193, 320], [3129, 209]], "atoms_Å": "Ti 0.000 0.000 0.000; C 2.351 0.365 -0.070; C 1.777 1.425 -0.802; C 1.960 1.702 -2.251; C 0.979 2.164 0.099; C 1.092 1.585 1.382; C 1.939 0.470 1.278; H 2.980 -0.410 -0.483; H 1.046 2.100 -2.690; H 2.217 0.792 -2.793; H 2.762 2.429 -2.402; H 0.371 3.018 -0.161; H 0.576 1.909 2.273; H 2.195 -0.210 2.076; C -3.309 1.056 2.260; C -2.355 1.562 1.195; C -3.085 2.181 0.017; O -1.556 0.505 0.756; H -3.923 1.871 2.651; H -2.755 0.609 3.086; H -3.969 0.295 1.838; H -1.706 2.330 1.643; H -3.738 1.440 -0.449; H -3.695 3.028 0.338; H -2.374 2.529 -0.733; C -2.121 0.207 -3.395; C -1.472 -0.703 -2.370; C -0.993 -2.005 -2.982; O -0.379 -0.024 -1.792; H -2.985 -0.278 -3.856; H -2.453 1.134 -2.927; H -1.402 0.455 -4.180; H -2.214 -0.935 -1.591; H -0.255 -1.802 -3.761; H -1.825 -2.555 -3.427; H -0.531 -2.632 -2.220; C 0.894 -3.961 0.101; C 0.912 -2.764 1.031; C 0.365 -3.099 2.407; O 0.162 -1.727 0.474; H 1.299 -3.693 -0.876; H -0.130 -4.315 -0.036; H 1.492 -4.779 0.510; H 1.954 -2.427 1.140; H -0.671 -3.433 2.324; H 0.952 -3.890 2.878; H 0.387 -2.219 3.051"}}, {"species": "Ti(MeCp)H(OiPr)2", "name": "hydridodiisopropoxo(methylcyclopentadienyl)titanium", "formula": "C12H22O2Ti", "spin": "singlet", "starts_relaxed": {"by the learned potential": 48, "by DFT, until clearly higher": 2}, "in_PBE0-D3(BJ)": {"bonds_to_the_centre": [{"ligand": "MeCp", "count": 1, "binds": "by 5 of its 5 possible donor atoms", "distances_Å": {"Ti–C": [2.331, 2.353, 2.355, 2.364, 2.382]}, "sum_of_those_bonds'_orders": 1.13, "ligand's_intrinsic_charge_e": -0.32}, {"ligand": "H", "count": 1, "distances_Å": {"Ti–H": 1.694}, "bond_order": 0.82, "relaxed_force_constant_N_per_m": 167, "ligand's_intrinsic_charge_e": -0.27}, {"ligand": "OiPr", "count": 2, "distances_Å": {"Ti–O": 1.783}, "bond_order": 1.03, "relaxed_force_constant_N_per_m": 369, "ligand's_intrinsic_charge_e": -0.33}], "angles_degrees": {"H–Ti–MeCp": [102], "H–Ti–O": [101], "MeCp–Ti–O": [119, 120], "O–Ti–O": [109]}, "centre's_charge_e": {"intrinsic": 1.24, "Bader": 2.03}, "dipole_moment_D": 1.87, "highest_filled_level_eV": -6.87, "orbital_gap_eV": 6.09, "zero_point_energy_kJ_per_mol": 829.3, "entropy_at_298_K_J_per_mol_K": 584, "strongest_harmonic_infrared_bands_[cm⁻¹,km/mol]": [[1054, 299], [1178, 269], [1195, 398], [1214, 179], [1719, 196]], "atoms_Å": "Ti 0.000 0.000 0.000; C 0.483 2.192 0.705; C -0.409 1.663 1.656; C -1.791 2.138 1.947; C 0.245 0.572 2.281; C 1.535 0.449 1.729; C 1.679 1.439 0.738; H 0.269 3.009 0.031; H -2.471 1.299 2.100; H -2.182 2.746 1.131; H -1.808 2.749 2.853; H -0.178 -0.049 3.054; H 2.261 -0.311 1.976; H 2.541 1.586 0.104; H -1.011 -1.019 0.899; C -1.632 1.698 -3.289; C -1.991 1.544 -1.824; C -3.429 1.101 -1.628; O -1.134 0.617 -1.230; H -2.269 2.444 -3.769; H -0.592 2.009 -3.397; H -1.760 0.746 -3.807; H -1.853 2.516 -1.326; H -3.590 0.136 -2.112; H -4.120 1.828 -2.058; H -3.652 0.991 -0.566; C 2.719 -2.057 -2.269; C 2.317 -1.870 -0.819; C 2.184 -3.190 -0.084; O 1.103 -1.178 -0.760; H 2.792 -1.092 -2.773; H 1.970 -2.658 -2.789; H 3.684 -2.562 -2.342; H 3.085 -1.263 -0.317; H 1.419 -3.806 -0.560; H 3.130 -3.736 -0.094; H 1.887 -3.021 0.952"}}, {"species": "Me2CO", "name": "acetone", "formula": "C3H6O", "smiles": "CC(C)=O", "spin": "singlet"}], "run_times": ["search over shapes, conformers and spins, with the learned potential OrbMol-v2, 3 runs (10 to 47 atoms): 17 to 969 s each on 4 vCPUs (AMD EPYC, Intel Xeon).", "PBE0-D3(BJ) relaxations and vibrations, in the DFT code (47 atoms): 721 s on 32 vCPUs (AMD EPYC).", "single points in four functionals, with PBE0's charges and bond orders, in the DFT code, 2 runs (47 atoms): 358 to 361 s each on 32 vCPUs (AMD EPYC, Intel Xeon).", "PBE0-D3(BJ) relaxations and vibrations, in the DFT code (37 atoms): 828 s on 16 vCPUs (AMD EPYC).", "single points in four functionals, with PBE0's charges and bond orders, in the DFT code (37 atoms): 355 s on 16 vCPUs (Intel Xeon).", "PBE0-D3(BJ) relaxations and vibrations, in the DFT code (10 atoms): 15 s on 4 vCPUs (AMD EPYC).", "single points in four functionals, with PBE0's charges and bond orders, in the DFT code (10 atoms): 29 s on 4 vCPUs (AMD EPYC).", "search for the saddle point, with the learned potential OrbMol-v2 (47 atoms): 3,016 s on 4 vCPUs (AMD EPYC).", "PBE0-D3(BJ) saddle search and vibrations, in the DFT code (47 atoms): 335 s on 32 vCPUs (AMD EPYC)."]}